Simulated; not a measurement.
{"formula": "BaLa2Se4", "space_group": "I-42d", "property": "spin–orbit splittings at the band edges", "method": {"name": "r²SCAN with spin–orbit coupling", "program": "dft", "known_error": "In our tests on 11 semiconductors with no atom heavier than tellurium, r²SCAN's split-off energies were typically 5% under the measured ones (in Carrier and Wei, arXiv:cond-mat/0403409), while its gaps are usually too narrow, and its spin splittings have had only one test against measurement (Sakano et al., arXiv:1205.3005)."}, "notes": ["The bands, and so the gap, were made self-consistent with spin–orbit coupling, with no atom moved.", "The remaining notes are on the crystal's structure and ground state.", "The gap in r²SCAN+rVV10 is typically 20 to 30% too narrow, by our tests."], "structure": {"cell": {"a": 9.277, "c": 9.211}, "sites": [["Ba", "4a", 0, 0, 0], ["La", "8d", 0.373, 0.25, 0.125], ["Se", "16e", 0.0775, 0.1694, 0.3107]], "relaxed_in": "r²SCAN+rVV10", "starting_structure": "a calculated one from the Materials Project"}, "values": {"r²SCAN_gap_without_the_coupling_eV": 2.18, "r²SCAN_gap_with_the_coupling_eV": 2.07, "valence_top_at": "Γ", "conduction_bottom_at": "Γ", "valence_spin_splitting_meV": 0, "valence_spin_splitting_coefficient_α_eV_Å": "under 0.05", "conduction_spin_splitting_meV": 0, "conduction_spin_splitting_coefficient_α_eV_Å": "under 0.05"}, "ground_state": {"method": "r²SCAN+rVV10", "program": "dft", "energy_above_hull_meV_per_atom": 0, "magnetic_order": "none"}, "notes_on_the_results": {"notes": ["Without the coupling, neither edge is a threefold level that lies clear of the other bands, so no split-off energy is given.", "Spins at the valence edge: the band's two branches lie within 1 meV of each other. Near Γ they have no splitting that is linear in k, or one with a coefficient under 0.05 eV Å.", "Spins at the conduction edge: the band's two branches lie within 1 meV of each other. Near Γ they have no splitting that is linear in k, or one with a coefficient under 0.05 eV Å. The fit gives about 0.048, which is too small to be resolved here."]}, "run_times": {"this_property": ["r²SCAN single point, 2 runs (14 atoms): 15 s (3×3×3 k-mesh) and 31 s (5×5×5 k-mesh) on 4 vCPUs (AMD EPYC).", "r²SCAN single point with band energies, 2 runs (14 atoms, 3×3×3 k-mesh): 26 s (bands at 12 k-points) and 47 s (bands at 38 k-points) on 4 vCPUs (AMD EPYC).", "r²SCAN+SOC single point with band energies (14 atoms, 3×3×3 k-mesh, with a search for the band edges over many further k-points): 71 s on 16 vCPUs (AMD EPYC).", "Together these used 27 vCPU-minutes."]}}